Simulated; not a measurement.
{"formula": "C9H6Br3F6N3O4S2", "space_group": "P-1", "property": "relaxed structure and formation energy", "method": {"name": "r²SCAN+rVV10", "program": "dft", "known_error": "On molecular and organic crystals with hydrogen in our tests, none with a Hubbard U, it put 14 formation energies 0.1 eV per atom below their measured enthalpies, and made volumes 5% too small, on average. Its competing phases and elements may have used any of our builds. Put on one zero, their energies agreed within 0.13 meV per atom in nine of ten, but about one magnetic run in fifty ended in another state."}, "notes": ["The hull is built from a list of measured and predicted phases of these elements, in the same method. Most of those were relaxed by a learned potential and then loosely by DFT, which in a few left the potential's cell as it was.", "The cohesive energy is relative to free atoms, and not to free molecules.", "An organic compound can lie far above the hull and still keep, since its bonds change only over high barriers.", "The groups are judged by their atoms' distances, and leave out bonds to metals.", "A label such as C1 counts that element's sites, in the structure's order.", "Our list of phases has no other structure of this formula, so none was compared.", "In a crystal of molecules, the gap in r²SCAN+rVV10 was typically 35 to 45% narrower than by G₀W₀ in our tests."], "structure": {"cell": {"a": 7.445, "b": 8.473, "c": 15.821, "alpha": 75.03, "beta": 88.41, "gamma": 66.32}, "sites": [["C", "2i", 0.0029, 0.1753, 0.1115], ["C", "2i", 0.0016, 0.6743, 0.218], ["C", "2i", 0.1516, 0.6246, 0.3462], ["C", "2i", 0.2175, 0.2131, 0.6688], ["C", "2i", 0.2813, 0.0562, 0.4218], ["C", "2i", 0.2888, 0.5219, 0.1386], ["C", "2i", 0.2911, 0.5522, 0.2935], ["C", "2i", 0.3606, 0.6435, 0.0813], ["C", "2i", 0.4196, 0.7388, 0.0293], ["H", "2i", 0.1803, 0.5023, 0.1025], ["H", "2i", 0.227, 0.0894, 0.6567], ["H", "2i", 0.2269, 0.3045, 0.608], ["H", "2i", 0.3342, 0.1867, 0.7171], ["H", "2i", 0.4074, 0.3902, 0.1654], ["H", "2i", 0.4696, 0.8223, 0.9809], ["O", "2i", 0.0236, 0.9401, 0.6588], ["O", "2i", 0.0312, 0.6533, 0.6448], ["O", "2i", 0.272, 0.9023, 0.2248], ["O", "2i", 0.3702, 0.1274, 0.1266], ["N", "2i", 0.0285, 0.2983, 0.7022], ["N", "2i", 0.1784, 0.2139, 0.2479], ["N", "2i", 0.1949, 0.5843, 0.2136], ["S", "2i", 0.0739, 0.1776, 0.3352], ["S", "2i", 0.2327, 0.0866, 0.1844], ["Br", "2i", 0.194, 0.2705, 0.8667], ["Br", "2i", 0.1788, 0.625, 0.4612], ["Br", "2i", 0.4395, 0.5541, 0.6848], ["F", "2i", 0.0376, 0.6568, 0.9359], ["F", "2i", 0.0296, 0.0728, 0.0573], ["F", "2i", 0.1501, 0.825, 0.8429], ["F", "2i", 0.212, 0.0115, 0.4985], ["F", "2i", 0.3742, 0.1595, 0.4276], ["F", "2i", 0.4102, 0.908, 0.4038]], "relaxed_in": "r²SCAN+rVV10", "before_relaxation": {"source": "a measured one from the Crystallography Open Database", "space_group": "P-1", "cell": {"a": 7.544, "b": 8.631, "c": 15.972, "alpha": 75.02, "beta": 87.08, "gamma": 66.58}, "sites": [["C", "2i", 0.0105, 0.1706, 0.1134], ["C", "2i", 0.0191, 0.6656, 0.2219], ["C", "2i", 0.1659, 0.6162, 0.3466], ["C", "2i", 0.2153, 0.2128, 0.6649], ["C", "2i", 0.2793, 0.0599, 0.416], ["C", "2i", 0.3013, 0.516, 0.1401], ["C", "2i", 0.3016, 0.5465, 0.2955], ["C", "2i", 0.3725, 0.6364, 0.0837], ["C", "2i", 0.4315, 0.7289, 0.0338], ["H", "2i", 0.2058, 0.5003, 0.1064], ["H", "2i", 0.221, 0.1056, 0.6525], ["H", "2i", 0.2354, 0.2899, 0.6118], ["H", "2i", 0.3165, 0.1832, 0.7095], ["H", "2i", 0.4103, 0.4008, 0.1603], ["H", "2i", 0.459, 0.795, 0.986], ["O", "2i", 0.0193, 0.9404, 0.6567], ["O", "2i", 0.021, 0.6612, 0.6457], ["O", "2i", 0.2607, 0.9046, 0.2232], ["O", "2i", 0.3694, 0.1162, 0.1273], ["N", "2i", 0.0124, 0.3083, 0.6985], ["N", "2i", 0.1809, 0.2057, 0.2465], ["N", "2i", 0.2092, 0.5759, 0.2166], ["S", "2i", 0.0788, 0.1735, 0.3342], ["S", "2i", 0.2306, 0.0819, 0.1839], ["Br", "2i", 0.1718, 0.2757, 0.8609], ["Br", "2i", 0.1903, 0.6166, 0.4615], ["Br", "2i", 0.4347, 0.5617, 0.6849], ["F", "2i", 0.0288, 0.6647, 0.9301], ["F", "2i", 0.0326, 0.0773, 0.0576], ["F", "2i", 0.1411, 0.8315, 0.842], ["F", "2i", 0.2142, 0.0171, 0.493], ["F", "2i", 0.377, 0.1552, 0.4189], ["F", "2i", 0.4039, 0.9113, 0.3995]]}}, "values": {"formation_energy_eV_per_atom": -0.527, "energy_above_hull_meV_per_atom": 360, "cohesive_energy_eV_per_atom": 4.32, "band_gap_eV": 3.83, "gap_is_direct": false, "least_direct_gap_eV": 3.92, "density_g_per_cm3": 2.41, "volume_Å3_per_atom": 13.33, "magnetic_order": "none", "covalent_groups_of_non_metals_per_formula_unit": {"C2F6NO4S2": 1, "C7H6Br3N2": 1}, "dimensions_of_bonding": 0, "is_polar": false, "nearest_neighbours_Å": {"C–H": 1.07, "C–C": 1.2, "C–F": 1.33, "C–N": 1.34, "O–S": 1.44, "N–S": 1.59, "C–Br": 1.84}, "neighbours": {"C1 and C5": "3 F at 1.33 to 1.34 Å and 1 S at 1.85 to 1.86 Å", "C2": "2 N at 1.34 Å (109° apart) and 1 Br at 1.84 Å", "C3 and C7": "1 C at 1.36 Å, 1 N at 1.38 Å (C–C–N 107°) and 1 Br at 1.84 Å", "C4": "3 H at 1.09 Å and 1 N at 1.46 Å", "C6": "2 H at 1.09 Å (107° apart), 1 C at 1.45 Å and 1 N at 1.47 Å (C–C–N 114°)", "C8": "2 C at 1.20 and 1.45 Å (176° apart)", "C9": "1 H at 1.07 Å and 1 C at 1.20 Å", "H1, H2, H3, H4, H5 and H6": "1 C at 1.07 to 1.09 Å", "O1, O2, O3 and O4": "1 S at 1.44 Å", "N1 and N3": "3 C at 1.34 to 1.47 Å", "N2": "2 S at 1.59 Å (122° apart)", "S1 and S2": "2 O at 1.44 Å, 1 N at 1.59 Å and 1 C at 1.85 to 1.86 Å", "Br1, Br2 and Br3": "1 C at 1.84 Å", "F1, F2, F3, F4, F5 and F6": "1 C at 1.33 to 1.34 Å"}, "lowest_mixture_of_other_formulas": [{"formula": "NH4(HF)3F", "space_group": "R3c", "share_of_atoms": 0.242, "formation_energy_eV_per_atom": -1.365, "structure_is_from": "the Materials Project"}, {"formula": "C", "share_of_atoms": 0.187}, {"formula": "CO2", "space_group": "Pa-3", "share_of_atoms": 0.182, "formation_energy_eV_per_atom": -1.384, "structure_is_from": "the Materials Project"}, {"formula": "CF4", "space_group": "C2/c", "share_of_atoms": 0.126, "formation_energy_eV_per_atom": -2.036, "structure_is_from": "the Materials Project"}, {"formula": "S2Br2", "space_group": "Aea2", "share_of_atoms": 0.121, "formation_energy_eV_per_atom": -0.05, "structure_is_from": "the Materials Project"}, {"formula": "NH4Br3", "space_group": "Pnma", "share_of_atoms": 0.081, "formation_energy_eV_per_atom": -0.467, "structure_is_by_analogy": true}, {"formula": "N2", "space_group": "P4_2/mnm", "share_of_atoms": 0.061, "formation_energy_eV_per_atom": -0.047, "structure_is_from": "the Materials Project"}], "energy_above_that_mixture_meV_per_atom": 360}, "measured": ["Measured at 173 K: a = 7.544 Å, b = 8.631 Å, c = 15.972 Å, α = 75.02°, β = 87.08° and γ = 66.58° (Froschauer et al., Crystals, 2012; COD 1508476). The relaxed volume is 4.4% smaller. In the measured cell, the relaxed fractional coordinates put every atom but H within 0.18 Å of its measured place, and every H within 0.27 Å. A measured place of H is often rough, above all where it was found with X-rays, which hardly see H and put it too near the atom that it is bonded to. One C atom's nearest C in the measured crystal lies at 1.32 Å, and in the relaxed one those two lie 1.36 Å apart. Either the calculation or the measurement may be at fault, since published coordinates are often much less sure than the cell."], "notes_on_the_results": {"notes": ["DFT reaches this structure both by itself and after a learned potential has taken the relaxation's first steps. No distortion of lower symmetry was looked for, except any that an order of spins or orbitals brings, so the crystal may be unstable against one.", "Through its 2 O and 1 N, each S shares a corner with 1 S (S–N–S 122°). That count leaves out C, Br and F.", "The strongest bonds, judged by their lengths, form separate C₇H₆N₂Br₃ and C₂NS₂O₄F₆ groups, and the shortest contact between those is H–O at 2.10 Å. Between atoms other than H it is F–F at 2.58 Å.", "The formation energy is relative to graphite, H₂ molecules, O₂ molecules, N₂ molecules, orthorhombic S₈, solid Br₂ and F₂ molecules.", "No moments survive from a start with parallel spins.", "The band gap is indirect, from the zone-boundary point k = (0.5, 0.5, 0.5) to a point near k = (0.08, 0.33, 0.17). The least direct gap lies at a point near k = (0.25, 0.4, 0). Here k is in the reciprocal axes of the conventional cell."]}, "run_times": {"relaxation_and_ground_state": ["The learned potential PET-MAD, first guess at the structure, which DFT may not use (66 atoms): 30 s on 4 vCPUs (AMD EPYC).", "r²SCAN+rVV10 single point, 2 runs (66 atoms, 12 k-points, spin-polarised): 28 to 31 s each on 16 vCPUs (Intel Xeon).", "r²SCAN+rVV10 relaxation, 3 runs (66 atoms): from 61 s (60 k-points, 2 steps) to 85 s (12 k-points, 13 steps) on 16 vCPUs (Intel Xeon), summing to 3.8 min.", "r²SCAN+rVV10 single point with band energies, 2 runs (66 atoms, 12 k-points): 58 s (bands at 63 k-points) and 63 s (bands at 82 k-points) on 16 vCPUs (Intel Xeon).", "Together these used 1.8 vCPU-hours."]}}